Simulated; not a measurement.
{"formula": "Cu2InGa2", "space_group": "P6_3/mmc", "property": "relaxed structure and formation energy", "method": {"name": "r²SCAN", "program": "dft", "known_error": "On alloys and other crystals with few anions or none in our tests, it missed measured formation enthalpies by 0.05 eV per atom and volumes by 1.5% on average. Its competing phases and elements may have used any of our builds. Put on one zero, their energies agreed within 0.13 meV per atom in nine of ten, but about one magnetic run in fifty ended in another state."}, "notes": ["A learned potential took the relaxation's first steps, and DFT finished it. No distortion of lower symmetry was looked for, except any that an order of spins or orbitals brings, so the crystal may be unstable against one.", "The hull is built from a list of measured and predicted phases of these elements, in the same method. Most of those were relaxed by a learned potential and then loosely by DFT, which in a few left the potential's cell as it was.", "In our tests the cohesive energies of 22 transition metals missed by 0.4 eV per atom on average, and a compound carries its elements' errors in proportion.", "The states at the Fermi level are averaged over about 0.1 eV.", "The formation energy is relative to fcc Cu, tetragonal In and α-Ga.", "Our list of phases has no other structure of this formula, so none was compared."], "structure": {"cell": {"a": 4.032, "c": 12.079}, "sites": [["Cu", "4f", "1/3", "2/3", 0.1432], ["In", "2b", 0, 0, 0.25], ["Ga", "4f", "1/3", "2/3", 0.562]], "relaxed_in": "r²SCAN", "before_relaxation": {"source": "a guess, made by putting other elements into another crystal's structure, and relaxing or resizing it with learned potentials", "space_group": "P6_3/mmc", "cell": {"a": 4.077, "c": 11.934}, "sites": [["Cu", "4f", "1/3", "2/3", 0.1422], ["In", "2b", 0, 0, 0.25], ["Ga", "4f", "1/3", "2/3", 0.5643]]}}, "values": {"formation_energy_eV_per_atom": -0.037, "energy_above_hull_meV_per_atom": 62, "cohesive_energy_eV_per_atom": 3.21, "band_gap_eV": 0.0, "states_at_fermi_level_per_eV_per_atom": 0.36, "unenhanced_sommerfeld_coefficient_mJ_per_K2_per_mol_of_atoms": 0.85, "density_g_per_cm3": 7.45, "volume_Å3_per_atom": 17.0, "magnetic_order": "none", "dimensions_of_bonding": 3, "is_polar": false, "nearest_neighbours_Å": {"Cu–Ga": 2.48, "Cu–In": 2.66}, "neighbours": {"Cu": "4 Ga (1 at 2.48 and 3 at 2.53 Å), 1 Cu at 2.58 Å and 3 In at 2.66 Å", "In": "6 Cu at 2.66 Å and 6 Ga at 3.25 Å", "Ga": "4 Cu (1 at 2.48 and 3 at 2.53 Å), 3 Ga at 2.77 Å and 3 In at 3.25 Å"}, "lowest_mixture_of_other_formulas": [{"formula": "CuGa", "space_group": "C2/m", "share_of_atoms": 0.4, "formation_energy_eV_per_atom": -0.116, "structure_is_from": "our own calculations"}, {"formula": "CuGa2", "space_group": "Fm-3m", "share_of_atoms": 0.3, "formation_energy_eV_per_atom": -0.099, "structure_is_by_analogy": true}, {"formula": "CuIn2", "space_group": "Fm-3m", "share_of_atoms": 0.3, "formation_energy_eV_per_atom": -0.078, "structure_is_by_analogy": true}], "energy_above_that_mixture_meV_per_atom": 62}, "notes_on_the_results": {"notes": ["The CuGa₂ in the mixture lies 21 meV per atom below a measured form, which is in space group P4/mmm (COD 1524302).", "The relaxed crystal is itself among the listed phases, one built by analogy with a form of Au₂InGa₂.", "No lower state came from starting with parallel spins."]}, "run_times": {"relaxation_and_ground_state": ["The learned potential PET-MAD, first guess at the structure, which DFT may not use (10 atoms): 13 s on 4 vCPUs (AMD EPYC).", "r²SCAN single point, 5 runs (10 atoms): from 6 s (243 k-points, light settings) to 11 s (576 k-points) on 4 vCPUs (AMD EPYC), summing to 42 s.", "r²SCAN relaxation, 2 runs (10 atoms): 10 s (324 k-points, 8 steps) and 11 s (576 k-points, 5 steps) on 16 vCPUs (AMD EPYC).", "r²SCAN single point with band energies (10 atoms, 400 k-points, bands at 128 k-points): 7 s on 16 vCPUs (AMD EPYC).", "Together these used 11 vCPU-minutes."]}}